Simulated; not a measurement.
{"formula": "La4CoBi", "space_group": "C2/m", "property": "magnetic ground state among collinear orders", "method": {"name": "r²SCAN", "program": "dft", "known_error": "On metals of V to Ni other than oxides and halides in our tests, it told rightly whether a magnet has a net moment or is an antiferromagnet in 82 of 96, made strong magnets' net moments 14% too large on average, and gave moments to 13 of 22 that have no magnetic order. Its competing phases and elements may have used any of our builds. Put on one zero, their energies agreed within 0.13 meV per atom in nine of ten, but about one magnetic run in fifty ended in another state."}, "notes": ["The values leave out spin–orbit coupling.", "r²SCAN puts the magnetic metals Cr, Fe and Co too low in energy beside many of their compounds, so one that has been made can seem unstable, most of all where that element is among its competing phases."], "values": {"magnetic_order": "none", "kind_of_order_is_decided_in_this_method": true, "net_moment_μB_per_formula_unit": 0.0}, "structure": {"cell": {"a": 17.087, "b": 7.124, "c": 6.379, "beta": 107.26}, "sites": [["La", "4g", 0, 0.2478, 0], ["La", "4i", 0.2992, 0, 0.8154], ["La", "8j", 0.1143, 0.2491, 0.5931], ["Co", "4i", 0.4655, 0, 0.656], ["Bi", "4i", 0.1941, 0, 0.2099]], "relaxed_in": "r²SCAN", "starting_structure": "a calculated one from the Alexandria database"}, "ground_state": {"method": "r²SCAN", "program": "dft", "energy_above_hull_meV_per_atom": 88}, "notes_on_the_results": {"notes": ["No lower state came from starting with parallel or opposed spins."]}}